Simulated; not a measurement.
{"formula": "Cs2Na2P2Se6", "space_group": "C2/m", "property": "band gap", "method": {"name": "HSE06, without phonons or spin–orbit coupling, but for the values that name the coupling", "program": "dft", "known_error": "In our tests on 150 semiconductors to which it gave 1 to 4 eV, HSE06 missed the measured gap by 0.3 eV on average, and was up to about 1 eV too narrow in ionic ones."}, "notes": ["Coordinates of k are in the reciprocal axes of the conventional cell."], "values": {"band_gap_eV": 2.36, "gap_type": "indirect", "valence_top_at": "Γ", "conduction_bottom_at": "zone-boundary point k = (0, 0, 0.5)", "least_direct_gap_eV": 2.39, "least_direct_gap_at": "zone-boundary point k = (0, 0, 0.5)", "band_gap_with_spin_orbit_eV": 2.35}, "structure": {"cell": {"a": 12.949, "b": 7.648, "c": 8.045, "beta": 98.67}, "sites": [["Cs", "4i", 0.1584, 0, 0.3628], ["Na", "4g", 0, 0.2933, 0], ["P", "4i", 0.4816, 0, 0.3559], ["Se", "4i", 0.3683, 0, 0.7404], ["Se", "8j", 0.1062, 0.2601, 0.7158]], "relaxed_in": "r²SCAN+rVV10", "starting_structure": "a calculated one from the Alexandria database"}, "ground_state": {"method": "r²SCAN+rVV10", "program": "dft", "energy_above_hull_meV_per_atom": 50, "band_gap_eV": 1.71, "magnetic_order": "none"}, "notes_on_the_results": {"notes": ["The gap with spin–orbit coupling is HSE06's, less the 0.01 eV that the coupling takes from the gap in r²SCAN on this structure."]}, "run_times": {"this_property": ["HSE06 single point with band energies (12 atoms, 3×3×3 k-mesh, bands at 5 k-points): 28 s on 16 vCPUs (Intel Xeon).", "r²SCAN single point, 2 runs (12 atoms): 17 s (24 k-points) and 29 s (100 k-points) on 4 vCPUs (Intel Xeon).", "r²SCAN single point with band energies (12 atoms, 24 k-points, bands at 47 k-points): 8 s on 16 vCPUs (Intel Xeon).", "r²SCAN single point with band energies (12 atoms, 24 k-points, bands at 10 k-points): 22 s on 4 vCPUs (Intel Xeon).", "r²SCAN+SOC single point with band energies (12 atoms, 24 k-points, with a search for the band edges over many further k-points): 18 s on 16 vCPUs (Intel Xeon).", "Together these used 19 vCPU-minutes.", "Of these, the runs added for a study of the band edges with spin–orbit coupling (methods run: r²SCAN, r²SCAN+SOC) used 11 vCPU-minutes.", "A calculation may also rest on runs that weren't added for it."]}}